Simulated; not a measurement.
{"formula": "CaYAuTe2Se", "space_group": "Cmcm", "property": "spin–orbit splittings at the band edges", "method": {"name": "r²SCAN with spin–orbit coupling", "program": "dft", "known_error": "In our tests on 11 semiconductors with no atom heavier than tellurium, r²SCAN's split-off energies were typically 5% under the measured ones (in Carrier and Wei, arXiv:cond-mat/0403409), while its gaps are usually too narrow, and its spin splittings have had only one test against measurement (Sakano et al., arXiv:1205.3005)."}, "notes": ["The bands, and so the gap, were made self-consistent with spin–orbit coupling, with no atom moved.", "The crystal has an inversion, which with time reversal keeps every level twofold, so no band's spins are split.", "The remaining notes are on the crystal's structure and ground state.", "Without spin–orbit coupling, a narrow gap in r²SCAN+rVV10 of a compound of Sb, Te, Hg or Tl can be too wide as well as too narrow.", "With spin–orbit coupling a gap in r²SCAN+rVV10 is usually too narrow, so it needn't be nearer the real one than the gap without."], "values": {"r²SCAN_gap_without_the_coupling_eV": 0.96, "r²SCAN_gap_with_the_coupling_eV": 0.82, "valence_top_at": "Γ", "conduction_bottom_at": "Γ", "valence_spin_splitting_meV": 0, "valence_spin_splitting_coefficient_α_eV_Å": 0, "conduction_spin_splitting_meV": 0, "conduction_spin_splitting_coefficient_α_eV_Å": 0}, "structure": {"cell": {"a": 4.235, "b": 14.284, "c": 10.658}, "sites": [["Ca", "4c", 0, 0.2595, 0.25], ["Y", "4a", 0, 0, 0], ["Au", "4c", 0, 0.5234, 0.25], ["Te", "8f", 0, 0.3486, 0.5598], ["Se", "4c", 0, 0.9098, 0.25]], "relaxed_in": "r²SCAN+rVV10", "starting_structure": "a calculated one from the Open Quantum Materials Database"}, "ground_state": {"method": "r²SCAN+rVV10", "program": "dft", "energy_above_hull_meV_per_atom": 104, "magnetic_order": "none"}, "notes_on_the_results": {"notes": ["Without the coupling, neither edge is a threefold level that lies clear of the other bands, so no split-off energy is given."]}, "run_times": {"this_property": ["r²SCAN single point, 2 runs (12 atoms): 8 s (48 k-points) and 22 s (144 k-points) on 4 vCPUs (AMD EPYC).", "r²SCAN single point with band energies (12 atoms, 80 k-points, bands at 99 k-points): 18 s on 16 vCPUs (AMD EPYC).", "r²SCAN single point with band energies (12 atoms, 80 k-points, bands at 4 k-points): 17 s on 4 vCPUs (AMD EPYC).", "r²SCAN+SOC single point with band energies (12 atoms, 81 k-points, with a search for the band edges over many further k-points): 22 s on 16 vCPUs (AMD EPYC).", "Together these used 14 vCPU-minutes."]}}